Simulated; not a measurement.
{"formula": "SrCO3", "space_group": "Pnma", "property": "relaxed structure and ground state", "method": {"name": "r²SCAN", "program": "ABINIT 10.8.3", "in_general": "The crystal is relaxed with density functional theory in ABINIT, a plane-wave PAW code, using r²SCAN, a meta-GGA functional, with spin. DFT starts from a learned potential's guess (PET-MAD or PET-OMat) where that lies near the starting structure, and from the starting structure too where the guess goes far. A few collinear magnetic orders are tried wherever a moment survives, and the relaxation keeps the starting symmetry unless such an order lowers it. All this is at 0 K, for perfectly ordered crystals, without zero-point energy, spin–orbit coupling, a Hubbard U or long-range dispersion forces. ABINIT's PAW files are the JTH set, which was made with PBE.", "caveats": ["With this program's PAW files, the formation energies of some oxides, nitrides and fluorides lay 0.04 to 0.07 eV per atom from another program's in tests."]}, "structure": {"cell": {"a": 5.991, "b": 5.116, "c": 8.426}, "sites": [["Sr", "4c", 0.2432, 0.25, 0.0837], ["C", "4c", 0.0862, 0.25, 0.7412], ["O", "4c", 0.0958, 0.25, 0.5888], ["O", "8d", 0.0866, 0.0321, 0.818]], "relaxed_in": "r²SCAN", "starting_structure": "a measured one from the Crystallography Open Database", "before_relaxation": {"space_group": "Pnma", "cell": {"a": 6.02, "b": 5.093, "c": 8.376}, "sites": [["Sr", "4c", 0.2417, 0.25, 0.0841], ["C", "4c", 0.08, 0.25, 0.742], ["O", "4c", 0.095, 0.25, 0.587], ["O", "8d", 0.088, 0.031, 0.819]]}}, "values": {"volume_Å3_per_atom": 12.91, "density_g_per_cm3": 3.8, "formation_energy_eV_per_atom": -2.462, "band_gap_eV": 5.12, "least_direct_gap_eV": 5.14, "magnetic_order": "none"}, "measured": ["Measured at an unlisted temperature: a = 6.020 Å, b = 5.093 Å and c = 8.376 Å (Pannhorst and Löhn, Zeitschrift für Kristallographie 131, 455, 1970; COD 9008198). The relaxed volume is 0.6% larger. In the measured cell, the relaxed fractional coordinates put every atom within 0.04 Å of its measured place."], "notes_on_the_results": {"notes": ["Relaxed SrCO₃: space group Pnma, 20 atoms in the primitive cell, 12.91 Å³ per atom, 3.80 g/cm³", "Neighbours: Sr has 9 O at 2.56 to 2.73 Å. C has 3 O at 1.29 Å. O1 has 1 C at 1.29 Å and 3 Sr (1 at 2.56 and 2 at 2.73 Å). O2 has 1 C at 1.29 Å and 3 Sr (1 at 2.58, 1 at 2.65 and 1 at 2.67 Å). The shortest Sr–C distance is 3.04 Å.", "Formation energy: −2.462 eV per atom, from fcc Sr (space group Fm-3m, ferromagnetic in r²SCAN, unlike the real metal; the moments lower it by about 8 meV per atom), graphite (space group P6_3/mmc) and O₂ molecules.", "Magnetism: no moments survive from a start with parallel spins.", "Band gap (r²SCAN): 5.12 eV, indirect, from the zone-boundary point k = (0.5, 0, 0) to Γ. The least direct gap is 5.14 eV, at Γ. Here k is in the reciprocal axes of the conventional cell."]}, "run_times": {"this_calculation": ["ABINIT, r²SCAN single point, 2 runs (20 atoms): 3.2 min (24 k-points, spin-polarised, light settings) and 5.0 min (90 k-points) on 16 vCPUs.", "The learned potential PET-OMat, finite-difference Hessian to precondition DFT's relaxation (20 atoms): 14 s on 4 vCPUs (Intel Xeon).", "ABINIT, r²SCAN relaxation (20 atoms, 24 k-points, 3 steps): 8.8 min on 16 vCPUs (AMD EPYC).", "ABINIT, r²SCAN single point with band energies (20 atoms, 36 k-points, bands at 86 k-points): 6.0 min on 16 vCPUs (AMD EPYC).", "Together these used 6.2 vCPU-hours."]}}